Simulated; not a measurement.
{"subject": "A step of wet etching: the Si–N bond of Si(NH₂)–NH at a corner of the cage Si₄(NH)₆, whose other corners bear H, attacked in water by HF, with 3 further water molecules", "context": "The cluster is a free molecule that stands for one site of silicon nitride, with no lattice to hold it. The etchant is met in dilute HF. Clusters and etchants are crossed systematically, so this needn't be a workable etch, and one step's rate isn't a film's etch rate.", "cluster_smiles": "N[Si:1]12N[SiH]3N[SiH](N[SiH](N3)[NH:2]1)N2", "etchant_smiles": "[FH:3]", "numbered_atoms": "1 is the centre, 2 leaves it, and 3 or an atom like it attacks. Protons on N, O, S and halogens are free to move, so the names are of the starting forms.", "total_charge": 0, "method": {"search": "A learned potential (OrbMol-v2), with a correction for the solvent that we fitted to DFT, searched at random for the complexes, intermediates and saddles, with protons passing directly or by way of the other molecules. It kept only paths on which the named etchant breaks the named bond, though a water may bind the centre too, and which leave the cluster's other bonds whole. So an attack by another of the molecules, on another bond or on a capping group may be faster. Most of that search ran on a quicker network that we taught to copy the potential, which then refined the lowest. All structures are closed shells, so no path by way of radicals, or of the solid's own electrons and holes, was searched.", "structures_and_vibrations": "B3LYP-D4 in PySCF, in a C-PCM continuum of water with SMD's radii (but at least 2 Å for metals), then converged the lowest candidates, followed each saddle downhill to both its ends by relaxations in short steps, and gave the vibrations, by differences of its forces. Its basis is def2-SVP on H to F, and def2-TZVP on heavier atoms without the main groups' f functions, with diffuse functions on N, chalcogens and halogens. Every structure, vibration and energy here is from DFT or beyond. ", "energies": "Final energies are single points by PySCF, in the def2-TZVPD basis with density fitting, in SMD's continuum of water at 25 °C, with SMD18's radii for Br and I and at least 2 Å for each metal. Elements past Kr have def2's scalar-relativistic core potentials, and there is no other relativity, no spin–orbit coupling and no counterpoise correction. The second continuum is C-PCM, with 1.2 times the van der Waals radii (1.32 Å for H, and at least 2.4 Å for metals) and no surface tensions. The values in a vacuum are on the same structures. There most ions with two or more negative charges don't bind their last electrons, which only the basis holds in. CCSD(T) is a composite estimate of its basis limit in a vacuum, with ωB97M-V's solvation energy added: Hartree–Fock in quadruple zeta, MP2's correlation extrapolated from triple and quadruple zeta (both by PySCF), and Psi4's DLPNO-CCSD(T) less its local MP2 in triple zeta, with its normal cut-offs, but for a tight one on pairs and looser ones on triples. The bases are jun-cc-pV(n+d)Z for H, B to F and Al to Cl, cc-pwCVnZ for the d block, and aug-cc-pwCVnZ less its highest diffuse shell for the heavier p block, with core potentials from Cu on. The d block's outer cores and the heavier p block's d shells are correlated, and other cores are frozen. On 14 small reactions of ours, the local approximation was 0.014 eV (0.6% of their mean size) from canonical CCSD(T) on average, and at most 0.04 eV (3%), and bound every complex a little too weakly.", "charges_and_bond_orders": "Charges, Wiberg's bond orders (both in intrinsic atomic orbitals) and frontier levels are ωB97M-V's in SMD. Atoms are numbered by their lines in that point's own structure, and angles are in degrees.", "free_energies": "A free energy adds to each method's energy the zero-point and thermal terms of a rigid rotor and harmonic oscillator, with Grimme's free-rotor entropy for soft modes, at 1 mol/L. Each state is the lowest arrangement that was found for it, with no symmetry number or entropy of conformers, so values are for one bond. Changes of conformer and of hydrogen bonds, the moves of protons away from an intermediate's centre or within the reactants' and products' complexes, and a metal's uptake of water are all taken to be fast.", "barriers_and_rates": "The barrier is the largest rise in free energy along the path, from the separate reactants, their complex, or any intermediate that is reached before that rise's top. B3LYP-D4, with estimated thermal terms, judges which minima off the path are so reached. But where such a minimum seemed deep enough to raise the barrier, and its way in lay within about 30 kJ/mol of that top, ωB97M-V at 25 °C settles it for all methods. Every method's barrier is along the path that is lowest by ωB97M-V, which needn't be its own lowest. Rates are Eyring's, with no tunnelling or recrossing. The continuum is that of pure water at 25 °C at every temperature, which is a rough stand-in for a hot or concentrated bath, and its own entropy is counted in the energy. Bringing molecules together costs a gas's entropy here, so a barrier from the separate reactants probably grows too fast with temperature, by roughly 15 kJ/mol in 100 K, and these rates give no reliable activation energy."}, "known_errors": "These calculations missed their check against measurements, in every method. On 31 measured rates of molecules in water, ωB97M-V's barriers are 13 kJ/mol (17%) off on average, which is over a hundredfold in rate. It orders 49 of 53 clearly different pairs of molecules' rates rightly, but its differences are about as far off as the measured ones are large. Against 19 etch rates of Si, Ge and their compounds, each taken as one site's barrier, it's 27 kJ/mol (30%) off, and orders only 16 of 21 clear pairs rightly, so it doesn't predict selectivities. Its 22 activation energies are 30 kJ/mol (51%) too low on average. No molecule tested an oxidation, fluoride's attack on Si, or any bond of Si or Ge but Si–O, and nothing tested HfO₂, ZrO₂, a low-k film or any III–V compound but AlN. For Si–N bonds, ωB97M-V's barriers are 38 kJ/mol (40%) too low on average against six etch rates of silicon nitride, and they wrongly make it faster than silica in dilute HF. In our own tests, three new searches in place of the one, with an earlier and less thorough way of following them up, moved 102 barriers by 4 kJ/mol (6%) on average, 13 of them by over 10, and by at most 26. Converging and vibrating the structures again in a triple-zeta basis on every atom moved 21 smaller cases' barriers by 1.2 kJ/mol (1.4%) on average, and by at most 4. The forces leave out the grid's response. Adding it, on a finer grid, moved 34 structures' free energies by 0.3 kJ/mol on average (0.4% of a typical barrier), and by at most 3.", "separate_reactants": {"about": "The zero of every level is the cluster alone at 1 mol/L, and the etchant together with its waters at 1 mol/L, each in the continuum.", "cluster": {"centre": "Si2", "centre's_charge": 1.72, "centre's_neighbours": [{"atoms": "Si2–N10", "group": "NH(Si), which leaves", "length_ang": 1.747, "bond_order": 0.74, "charge": -1.2, "hydrogen_bonds_accepted": 0}, {"atoms": "Si2–N1", "group": "NH₂", "length_ang": 1.701, "bond_order": 0.87, "charge": -1.03, "hydrogen_bonds_accepted": 0, "angle_from_the_leaving_atom": 111}, {"atoms": "Si2–N3", "group": "NH(Si)", "length_ang": 1.753, "bond_order": 0.73, "charge": -1.2, "hydrogen_bonds_accepted": 0, "angle_from_the_leaving_atom": 109}, {"atoms": "Si2–N11", "group": "NH(Si)", "length_ang": 1.746, "bond_order": 0.74, "charge": -1.21, "hydrogen_bonds_accepted": 0, "angle_from_the_leaving_atom": 104}], "highest_filled_eV": -9.176, "lowest_empty_eV": 0.731}, "etchant_with_its_waters": {"molecules": "HF + 3 H₂O", "highest_filled_eV": -11.694}}, "mechanism": "direct: no adduct of the new group was found to lie on the path", "lowest_path_found": [{"point": "the reactants' complex", "molecules": "Si₄H₁₂N₇⁺ + F⁻ + 3 H₂O", "free_energy_at_25_C_kJ_per_mol": {"ωB97M-V": 5.0, "PBE0-D3(BJ)": -1.6, "r²SCAN-D4": -1.5, "LC-ωPBE-D3(BJ)": -0.6, "ωB97M-V in C-PCM": 12.0}, "energy_without_thermal_terms_by_ωB97M-V_kJ_per_mol": -60.4, "centre": "Si2", "centre's_charge": 1.75, "centre's_neighbours": [{"atoms": "Si2–N10", "group": "NH₂(Si), which leaves", "length_ang": 1.863, "bond_order": 0.53, "charge": -0.99, "hydrogen_bonds_accepted": 0}, {"atoms": "Si2–N1", "group": "NH₂", "length_ang": 1.681, "bond_order": 0.92, "charge": -1.03, "hydrogen_bonds_accepted": 0, "angle_from_the_leaving_atom": 112}, {"atoms": "Si2–N3", "group": "NH(Si)", "length_ang": 1.712, "bond_order": 0.79, "charge": -1.2, "hydrogen_bonds_accepted": 0, "angle_from_the_leaving_atom": 103}, {"atoms": "Si2–N11", "group": "NH(Si)", "length_ang": 1.716, "bond_order": 0.82, "charge": -1.19, "hydrogen_bonds_accepted": 0, "angle_from_the_leaving_atom": 102}]}, {"point": "saddle 1", "what": "Between the two ends of its descents, Si2–F12 forms and Si2–N10 breaks.", "unstable_mode_per_cm": "77i", "that_mode_mostly_changes": ["Si2–F12"], "free_energy_at_25_C_kJ_per_mol": {"ωB97M-V": 9.5, "PBE0-D3(BJ)": 12.3, "r²SCAN-D4": 7.7, "LC-ωPBE-D3(BJ)": 3.2, "ωB97M-V in C-PCM": 29.3}, "energy_without_thermal_terms_by_ωB97M-V_kJ_per_mol": -44.8, "centre": "Si2", "centre's_charge": 1.73, "centre's_neighbours": [{"atoms": "Si2–N10", "group": "NH₂(Si), which leaves", "length_ang": 1.902, "bond_order": 0.52, "charge": -0.95, "hydrogen_bonds_accepted": 0}, {"atoms": "Si2–N1", "group": "NH₂", "length_ang": 1.685, "bond_order": 0.91, "charge": -1.02, "hydrogen_bonds_accepted": 0, "angle_from_the_leaving_atom": 100}, {"atoms": "Si2–N3", "group": "NH(Si)", "length_ang": 1.718, "bond_order": 0.77, "charge": -1.19, "hydrogen_bonds_accepted": 0, "angle_from_the_leaving_atom": 101}, {"atoms": "Si2–N11", "group": "NH(Si)", "length_ang": 1.723, "bond_order": 0.78, "charge": -1.19, "hydrogen_bonds_accepted": 0, "angle_from_the_leaving_atom": 99}, {"atoms": "Si2–F12", "group": "F", "length_ang": 2.623, "bond_order": 0.09, "charge": -0.66, "hydrogen_bonds_accepted": 3, "angle_from_the_leaving_atom": 174}]}, {"point": "the products' complex", "molecules": "Si₄H₁₂N₇F + 3 H₂O", "free_energy_at_25_C_kJ_per_mol": {"ωB97M-V": -106.6, "PBE0-D3(BJ)": -104.0, "r²SCAN-D4": -113.4, "LC-ωPBE-D3(BJ)": -102.7, "ωB97M-V in C-PCM": -101.6}, "energy_without_thermal_terms_by_ωB97M-V_kJ_per_mol": -162.1, "centre": "Si2", "centre's_charge": 1.84, "centre's_neighbours": [{"atoms": "Si2–N10", "group": "NH₂(Si), which leaves", "length_ang": 5.458, "bond_order": 0, "charge": -1.01, "hydrogen_bonds_accepted": 1}, {"atoms": "Si2–N1", "group": "NH₂", "length_ang": 1.696, "bond_order": 0.85, "charge": -1.05, "hydrogen_bonds_accepted": 0}, {"atoms": "Si2–N3", "group": "NH(Si)", "length_ang": 1.711, "bond_order": 0.79, "charge": -1.2, "hydrogen_bonds_accepted": 0}, {"atoms": "Si2–N11", "group": "NH(Si)", "length_ang": 1.724, "bond_order": 0.76, "charge": -1.2, "hydrogen_bonds_accepted": 1}, {"atoms": "Si2–F12", "group": "F", "length_ang": 1.632, "bond_order": 0.6, "charge": -0.59, "hydrogen_bonds_accepted": 0}]}], "barrier": {"at_25_C_kJ_per_mol": {"ωB97M-V": 9.5, "PBE0-D3(BJ)": 13.9, "r²SCAN-D4": 9.3, "LC-ωPBE-D3(BJ)": 3.8, "ωB97M-V in C-PCM": 29.3}, "range_over_the_methods_kJ_per_mol": 25.5, "that_range_as_percent_of_ωB97M-V's_barrier": 269, "by_ωB97M-V_it_runs": "from the separate reactants to saddle 1", "its_parts_by_ωB97M-V_kJ_per_mol": {"energy_in_a_vacuum": 91.6, "the_continuum": -136.3, "zero_point_energy": 8.6, "thermal_enthalpy": 4.7, "minus_T_times_entropy": 40.9}, "the_same_rise_by_the_structures'_B3LYP-D4_kJ_per_mol": 2.0}, "rates": [{"celsius": 25, "barrier_by_ωB97M-V_kJ_per_mol": 9.5, "log10_of_the_rate_per_second_with_1_mol_per_L_of_etchant": {"ωB97M-V": 11.1, "PBE0-D3(BJ)": 10.4, "r²SCAN-D4": 11.2, "LC-ωPBE-D3(BJ)": 12.1, "ωB97M-V in C-PCM": 7.7}, "log10_of_the_dilute_rate_constant_from_the_separate_reactants_by_ωB97M-V_L_per_mol_s": "so high that the reactants' meeting would limit it"}, {"celsius": 80, "barrier_by_ωB97M-V_kJ_per_mol": 18.3, "log10_of_the_rate_per_second_with_1_mol_per_L_of_etchant": {"ωB97M-V": 10.2, "PBE0-D3(BJ)": 9.7, "r²SCAN-D4": 10.4, "LC-ωPBE-D3(BJ)": 11.1, "ωB97M-V in C-PCM": 7.2}}], "another_path": {"mechanism": "associative: the centre takes a new group, and the bond breaks afterwards", "points": ["the reactants' complex", {"point": "saddle 2", "what": "Between the two ends of its descents, Si2–F12 forms.", "unstable_mode_per_cm": "31i", "that_mode_mostly_changes": ["Si2–F12"], "free_energy_at_25_C_kJ_per_mol": {"ωB97M-V": 12.5, "PBE0-D3(BJ)": 13.3, "r²SCAN-D4": 9.6, "LC-ωPBE-D3(BJ)": 6.6, "ωB97M-V in C-PCM": 30.5}, "energy_without_thermal_terms_by_ωB97M-V_kJ_per_mol": -44.2, "centre": "Si2", "centre's_charge": 1.74, "centre's_neighbours": [{"atoms": "Si2–N10", "group": "NH₂(Si), which leaves", "length_ang": 1.868, "bond_order": 0.56, "charge": -0.95, "hydrogen_bonds_accepted": 0}, {"atoms": "Si2–N1", "group": "NH₂", "length_ang": 1.689, "bond_order": 0.9, "charge": -1.02, "hydrogen_bonds_accepted": 0, "angle_from_the_leaving_atom": 105}, {"atoms": "Si2–N3", "group": "NH(Si)", "length_ang": 1.723, "bond_order": 0.78, "charge": -1.19, "hydrogen_bonds_accepted": 0, "angle_from_the_leaving_atom": 101}, {"atoms": "Si2–N11", "group": "NH(Si)", "length_ang": 1.722, "bond_order": 0.77, "charge": -1.21, "hydrogen_bonds_accepted": 0, "angle_from_the_leaving_atom": 100}, {"atoms": "Si2–F12", "group": "F", "length_ang": 2.899, "bond_order": 0.05, "charge": -0.68, "hydrogen_bonds_accepted": 3, "angle_from_the_leaving_atom": 175}]}, {"point": "intermediate 1", "what": "an adduct", "molecules": "Si₄H₁₂N₇F + 3 H₂O", "free_energy_at_25_C_kJ_per_mol": {"ωB97M-V": -49.4, "PBE0-D3(BJ)": -47.6, "r²SCAN-D4": -50.9, "LC-ωPBE-D3(BJ)": -56.5, "ωB97M-V in C-PCM": -29.9}, "energy_without_thermal_terms_by_ωB97M-V_kJ_per_mol": -110.9, "centre": "Si2", "centre's_charge": 1.75, "centre's_neighbours": [{"atoms": "Si2–N10", "group": "NH₂(Si), which leaves", "length_ang": 2.145, "bond_order": 0.34, "charge": -0.96, "hydrogen_bonds_accepted": 0}, {"atoms": "Si2–N1", "group": "NH₂", "length_ang": 1.706, "bond_order": 0.86, "charge": -1.02, "hydrogen_bonds_accepted": 0, "angle_from_the_leaving_atom": 86}, {"atoms": "Si2–N3", "group": "NH(Si)", "length_ang": 1.77, "bond_order": 0.69, "charge": -1.17, "hydrogen_bonds_accepted": 1, "angle_from_the_leaving_atom": 88}, {"atoms": "Si2–N11", "group": "NH(Si)", "length_ang": 1.77, "bond_order": 0.69, "charge": -1.17, "hydrogen_bonds_accepted": 1, "angle_from_the_leaving_atom": 88}, {"atoms": "Si2–F12", "group": "F", "length_ang": 1.723, "bond_order": 0.48, "charge": -0.63, "hydrogen_bonds_accepted": 1, "angle_from_the_leaving_atom": 177}]}, {"point": "saddle 3", "what": "Between the two ends of its descents, Si2–N10 breaks.", "unstable_mode_per_cm": "118i", "that_mode_mostly_changes": ["Si2–N10"], "free_energy_at_25_C_kJ_per_mol": {"ωB97M-V": -53.1, "PBE0-D3(BJ)": -48.5, "r²SCAN-D4": -53.4, "LC-ωPBE-D3(BJ)": -56.0, "ωB97M-V in C-PCM": -37.2}, "energy_without_thermal_terms_by_ωB97M-V_kJ_per_mol": -106.8, "note": "By ωB97M-V, with the thermal terms, it lies under a neighbouring minimum, and so is no barrier from that side.", "centre": "Si2", "centre's_charge": 1.79, "centre's_neighbours": [{"atoms": "Si2–N10", "group": "NH₂(Si), which leaves", "length_ang": 2.518, "bond_order": 0.18, "charge": -0.99, "hydrogen_bonds_accepted": 0}, {"atoms": "Si2–N1", "group": "NH₂", "length_ang": 1.697, "bond_order": 0.86, "charge": -1.03, "hydrogen_bonds_accepted": 0, "angle_from_the_leaving_atom": 80}, {"atoms": "Si2–N3", "group": "NH(Si)", "length_ang": 1.75, "bond_order": 0.72, "charge": -1.18, "hydrogen_bonds_accepted": 1, "angle_from_the_leaving_atom": 84}, {"atoms": "Si2–N11", "group": "NH(Si)", "length_ang": 1.75, "bond_order": 0.72, "charge": -1.18, "hydrogen_bonds_accepted": 1, "angle_from_the_leaving_atom": 84}, {"atoms": "Si2–F12", "group": "F", "length_ang": 1.674, "bond_order": 0.54, "charge": -0.61, "hydrogen_bonds_accepted": 0, "angle_from_the_leaving_atom": 177}], "other_imaginary_modes_counted_as_real_per_cm": ["52i"]}, "the products' complex"], "barrier_at_25_C_kJ_per_mol": {"ωB97M-V": 12.5, "PBE0-D3(BJ)": 14.9, "r²SCAN-D4": 11.1, "LC-ωPBE-D3(BJ)": 7.2, "ωB97M-V in C-PCM": 30.5}}, "net_reaction": {"about": "That bond's reaction with the neutral reagent, between separate molecules in the continuum with no explicit water, each at 1 mol/L but for water, which is pure. Against eight measured equilibria, ωB97M-V's net reactions are 28 kJ/mol (109%) too favourable for the four in which HF replaces a borate's OH, and 6 (47%) off on average for the rest. Against the NBS tables (Wagman et al., J. Phys. Chem. Ref. Data 11, Suppl. 2, 1982), ωB97M-V in SMD hydrates a lone HF 14 kJ/mol (43%) too weakly, and a water 4 kJ/mol (16%) too strongly, which by itself makes the side with HF too high.", "smiles": "F + N[Si]12N[SiH]3N[SiH](N[SiH](N3)N1)N2 >> N[SiH]1N[SiH]2N[SiH](N1)N[Si](N)(F)N2", "free_energy_at_25_C_kJ_per_mol": {"ωB97M-V": -132.0, "PBE0-D3(BJ)": -129.2, "r²SCAN-D4": -141.2, "LC-ωPBE-D3(BJ)": -127.3, "CCSD(T)": -133.7, "ωB97M-V in C-PCM": -132.9}, "energy_without_thermal_terms_by_ωB97M-V_kJ_per_mol": -160.2}, "other_saddles_or_held_points": {"about": "These are the structures' own B3LYP-D4 energies, with no thermal terms, above the reactants' complex. None is on the paths above.", "list": [{"between": ["the reactants' complex", "an adduct"], "is_a_saddle": true, "energy_kJ_per_mol": 25.1, "changing_bonds_ang": ["Si–F 2.32"]}]}, "starts_in_the_search": 9384, "series": ["SiR with three bridges to the cage Si₄(NH)₆, in which what changes is the group R on the centre", "Si(NH₂)–NH at a corner of the cage Si₄(NH)₆, whose other corners bear H with each etchant"], "structures_ang": {"the separate cluster": ["N 1.506 0.786 -2.602", "Si 0.681 0.281 -1.203", "N 1.225 1.241 0.159", "Si 0.375 0.942 1.651", "N 0.549 -0.749 2.038", "Si 0.028 -1.826 0.765", "N -1.650 -1.465 0.484", "Si -1.979 0.188 0.040", "N -1.327 1.165 1.329", "N -1.042 0.502 -1.391", "N 0.853 -1.385 -0.711", "H 1.248 0.408 -3.512", "H 2.505 0.980 -2.561", "H 1.333 2.236 -0.056", "H 0.850 1.814 2.743", "H 1.448 -1.011 2.452", "H 0.277 -3.238 1.115", "H -2.102 -2.154 -0.122", "H -3.419 0.436 -0.168", "H -1.909 1.176 2.172", "H -1.276 1.379 -1.864", "H 1.824 -1.706 -0.758"], "the reactants' complex": ["N 0.487 1.782 -2.214", "Si 0.916 0.750 -0.957", "N 0.192 -0.799 -1.059", "Si 0.579 -1.952 0.171", "N 2.315 -2.007 0.264", "Si 3.119 -0.496 0.574", "N 2.436 0.134 2.055", "Si 0.722 0.266 2.109", "N -0.030 -1.223 1.665", "N 0.324 1.368 0.697", "N 2.603 0.592 -0.689", "F -2.236 1.883 0.454", "O -2.847 -0.593 1.006", "O -2.586 1.518 -2.142", "O -2.800 -1.271 -1.635", "H -0.505 1.829 -2.467", "H 0.949 2.682 -2.322", "H -0.770 -0.858 -1.408", "H -0.028 -3.276 -0.028", "H 2.674 -2.803 0.798", "H 4.583 -0.618 0.642", "H 2.958 0.887 2.509", "H 0.213 0.867 3.347", "H -0.124 -1.872 2.453", "H -0.729 1.570 0.622", "H 3.148 0.533 -1.553", "H -2.700 0.376 0.827", "H -1.959 -0.896 1.296", "H 0.755 2.286 0.875", "H -2.481 1.727 -1.178", "H -2.706 0.545 -2.140", "H -3.552 -1.814 -1.913", "H -2.918 -1.119 -0.661"], "saddle 1": ["N 1.822 -0.963 1.478", "Si 0.774 -0.391 0.289", "N 0.512 1.306 0.227", "Si -0.234 1.988 -1.180", "N -1.686 1.052 -1.424", "Si -1.482 -0.671 -1.629", "N -0.381 -0.871 -2.966", "Si 1.099 -0.019 -2.860", "N 0.785 1.635 -2.564", "N 1.835 -0.660 -1.266", "N -0.646 -1.224 -0.216", "F -0.696 -0.296 2.458", "O 0.481 1.622 3.773", "O -1.003 -2.799 3.124", "O -2.755 1.021 1.391", "H 2.581 -1.601 1.251", "H 1.495 -1.065 2.434", "H 1.211 1.887 0.692", "H -0.466 3.434 -1.057", "H -2.319 1.477 -2.108", "H -2.758 -1.370 -1.845", "H -0.323 -1.812 -3.365", "H 2.070 -0.300 -3.924", "H 1.552 2.284 -2.756", "H 2.042 -1.664 -1.367", "H -1.252 -1.416 0.585", "H 0.036 0.897 3.258", "H 0.841 2.214 3.096", "H 2.749 -0.213 -1.105", "H -0.881 -1.842 2.878", "H -0.511 -3.286 2.447", "H -1.993 0.541 1.802", "H -2.497 1.108 0.451"], "the products' complex": ["N -0.447 1.715 -3.067", "Si 0.893 1.145 -2.198", "N 0.882 -0.561 -2.072", "Si 1.789 -1.562 -0.969", "N 2.792 -0.417 -0.143", "Si 1.915 0.834 0.672", "N 0.798 0.030 1.714", "Si 0.237 -1.606 1.698", "N 0.812 -2.325 0.232", "N -1.492 -1.621 1.858", "N 1.116 1.735 -0.593", "F 2.143 1.677 -3.102", "O -2.205 -0.636 -1.080", "O -1.801 1.796 0.217", "O -2.249 0.902 2.825", "H -3.188 0.909 3.062", "H -0.374 2.553 -3.639", "H 0.442 -1.047 -2.856", "H 2.530 -2.598 -1.714", "H 3.533 -0.844 0.417", "H 2.772 1.761 1.436", "H 0.289 0.627 2.370", "H 0.708 -2.365 2.884", "H 0.447 -3.256 0.028", "H -1.890 -2.407 2.375", "H 1.183 2.752 -0.511", "H -1.391 1.590 -2.709", "H -1.284 -0.833 -1.325", "H -2.142 0.235 -0.623", "H -1.932 1.553 1.163", "H -0.832 1.805 0.079", "H -2.043 -0.045 2.589", "H -2.011 -1.495 0.984"], "saddle 2": ["N -1.371 2.159 0.009", "Si -0.600 0.702 -0.358", "N -1.095 -0.661 0.573", "Si -0.467 -2.213 0.120", "N 1.264 -2.034 -0.050", "Si 1.819 -0.799 -1.158", "N 1.089 -1.209 -2.696", "Si -0.606 -1.412 -2.703", "N -1.067 -2.522 -1.491", "N -1.249 0.225 -2.044", "N 1.094 0.694 -0.670", "F 0.207 1.326 2.356", "O 2.166 2.728 1.415", "O 1.781 -0.794 2.609", "O -2.138 1.333 3.485", "H -1.411 2.894 -0.696", "H -1.205 2.548 0.936", "H -1.069 -0.459 1.576", "H -0.838 -3.274 1.068", "H 1.759 -2.926 -0.155", "H 3.285 -0.725 -1.243", "H 1.479 -0.742 -3.518", "H -1.225 -1.604 -4.019", "H -2.024 -2.880 -1.558", "H -2.278 0.199 -2.001", "H 1.643 1.326 -0.076", "H 1.809 3.573 1.106", "H 1.390 2.252 1.822", "H -1.024 0.977 -2.711", "H 1.186 -0.006 2.523", "H 1.695 -1.253 1.748", "H -2.755 1.236 2.745", "H -1.239 1.342 3.058"], "intermediate 1": ["N -1.157 -0.865 2.420", "Si -0.006 -0.625 1.185", "N 0.108 -1.669 -0.240", "Si 0.580 -1.032 -1.786", "N 1.867 0.118 -1.496", "Si 1.485 1.475 -0.458", "N 0.098 2.245 -1.169", "Si -1.248 1.211 -1.436", "N -0.752 -0.110 -2.417", "N -1.554 0.467 0.179", "N 1.010 0.820 1.079", "F 1.186 -1.515 2.054", "O 3.561 -1.481 0.342", "O -2.500 -2.779 -0.658", "O -0.370 2.942 2.416", "H -2.112 -0.524 2.428", "H -0.921 -1.393 3.255", "H 0.639 -2.511 -0.003", "H 0.994 -2.106 -2.704", "H 2.355 0.396 -2.353", "H 2.621 2.400 -0.317", "H -0.118 3.191 -0.848", "H -2.446 1.906 -1.933", "H -1.499 -0.635 -2.876", "H -2.336 -0.195 0.131", "H 1.812 0.716 1.705", "H 3.098 -0.946 -0.342", "H 2.885 -1.597 1.033", "H -1.837 1.183 0.858", "H -1.597 -2.398 -0.511", "H -2.928 -2.151 -1.259", "H -1.019 3.258 1.770", "H 0.099 2.204 1.950"], "saddle 3": ["N -1.147 -0.906 2.344", "Si 0.125 -0.681 1.243", "N 0.263 -1.630 -0.220", "Si 0.724 -0.958 -1.760", "N 1.919 0.274 -1.421", "Si 1.388 1.591 -0.399", "N 0.006 2.277 -1.186", "Si -1.278 1.184 -1.562", "N -0.622 -0.131 -2.470", "N -1.725 0.478 -0.011", "N 0.917 0.874 1.117", "F 1.289 -1.470 2.152", "O 3.776 -1.141 0.340", "O -2.306 -2.849 -0.733", "O -0.844 2.781 2.381", "H -1.008 -1.504 3.154", "H -2.123 -0.698 2.175", "H 0.769 -2.498 -0.018", "H 1.244 -2.018 -2.640", "H 2.390 0.603 -2.271", "H 2.446 2.592 -0.178", "H -0.277 3.214 -0.892", "H -2.389 1.850 -2.268", "H -1.293 -0.698 -2.992", "H -2.429 -0.262 -0.074", "H 1.667 0.932 1.813", "H 3.208 -0.655 -0.301", "H 3.174 -1.359 1.070", "H -2.047 1.157 0.683", "H -1.438 -2.419 -0.542", "H -2.697 -2.298 -1.428", "H -0.257 2.115 1.947", "H -1.423 2.253 2.949"]}, "run_times": ["search by a learned potential (OrbMol-v2) plus a model of solvation (33 atoms): 842 s on 32 vCPUs (AMD EPYC).", "convergence of saddles, with the descents to their ends, by B3LYP-D4 in C-PCM water, in PySCF, 4 runs (33 atoms): 621 to 1,262 s each on 16 vCPUs (AMD EPYC, Intel Xeon).", "relaxation of the lowest candidates by B3LYP-D4 in C-PCM water, in PySCF, 3 runs (33 atoms): 659 to 908 s each on 16 vCPUs (AMD EPYC, Intel Xeon).", "vibrations by B3LYP-D4 in C-PCM water, in PySCF, 6 runs (33 atoms): 1,057 to 1,451 s each on 32 vCPUs (AMD EPYC).", "def2-TZVPD single points in PySCF, in four functionals in SMD water, and in ωB97M-V also in C-PCM and a vacuum, 7 runs (33 atoms): 840 to 1,127 s each on 8 vCPUs (AMD EPYC, Intel Xeon).", "search by a learned potential (OrbMol-v2) plus a model of solvation, 3 runs (11 to 24 atoms): 84 to 325 s each on 16 vCPUs (AMD EPYC, Intel Xeon).", "relaxation of the lowest candidates by B3LYP-D4 in C-PCM water, in PySCF, 2 runs (22 to 24 atoms): 263 to 473 s each on 8 vCPUs (AMD EPYC).", "vibrations by B3LYP-D4 in C-PCM water, in PySCF, 2 runs (22 to 24 atoms): 572 to 962 s each on 16 vCPUs (AMD EPYC).", "relaxation of the lowest candidates by B3LYP-D4 in C-PCM water, in PySCF, 2 runs (2 to 11 atoms): 12 to 117 s each on 4 vCPUs (AMD EPYC).", "vibrations by B3LYP-D4 in C-PCM water, in PySCF, 2 runs (2 to 11 atoms): 7 to 113 s each on 4 vCPUs (AMD EPYC).", "search by a learned potential (OrbMol-v2) plus a model of solvation (2 atoms): 11 s on 4 vCPUs (AMD EPYC).", "def2-TZVPD single points in PySCF, in four functionals in SMD water, and in ωB97M-V also in C-PCM and a vacuum, 4 runs (2 to 24 atoms): 11 to 796 s each on 4 vCPUs (AMD EPYC, Intel Xeon)."]}